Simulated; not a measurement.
{"film": "amorphous InGaZnO₄ of low density (5.53 g/cm³)", "defect": "one added H", "method": "Plane-wave PAW DFT in VASP 6.6.1, with the potentials In_d, Ga_d_GW, Zn, O and H, at 450 eV, in a periodic amorphous cell of about 72 metal atoms, made self-consistent at the one k-point (¼, ¼, ¼). Each run begins with a rough one in PBEsol, which in a charged cell gives a BRMIX warning, as it starts from neutral atoms. Every run is a single point at a structure that r²SCAN relaxed in our DFT code, in a cell that a learned potential had quenched. A defect's structure is a minimum from a search about one site. It needn't be the lowest there, nor its charge the stable one. The cell has one defect for about 100 O, and a uniform background cancels any charge. Its O are matched to the perfect film's by the least movement, which also names any vacant site, and a distance from the defect is from the nearest of that site and its H. r²SCAN and LAK are meta-GGAs, and HSE06 is a screened hybrid. A shift is a core electron's binding energy, as XPS sees it, less its element's mean in the perfect cell. An initial-state shift has no hole, and is that of the depth of r²SCAN's 1s level, for the metals too. A shift with the hole comes from the cost in total energy of taking an electron from one atom's O 1s, In 3d, Ga 2p or Zn 2p shell and out of the cell, while the valence electrons relax, without spin, and the atoms and the other core electrons are held. That cost less the 1s level's depth is set against its mean over eight O, or two atoms of that metal, drawn at random from the perfect cell, and the difference is added to the initial-state shift. A defect's cell is aligned with the perfect one on the levels of the half of the atoms that lie furthest from the defect. The atoms described are any hydroxyl's O, the nearest metal to any H on metal and, where electrons are trapped, the nearby metal or pair of metals whose spheres gain most s electrons in r²SCAN. Beside an H, those must also match the metals that hold the electrons in our DFT code. If that leaves no O or no metal, the most changed one is added, which is that within 4 Å whose 1s level the defect moves most, up or down. In, Ga and Zn count as bonded to O within 2.65, 2.35 and 2.5 Å, and to H within 2.45, 2.2 and 2.25, and H to O within 1.3.", "film's_making": "The film is modelled by 8 cubic, periodic and stoichiometric cells of 168 atoms, with no surface and no hydrogen of their own. A learned potential cooled each from a melt, at 10 K/ps from 1,900 to 700 K, in a swollen box that it then released, which left it less dense, with wider voids. r²SCAN relaxed the cells to zero pressure, though a cube keeps a shear stress of about 1 GPa, and aged them: it put a vacancy (neutral, and +2) or a proton at each O, or a hydride beside each metal atom, relaxed, undid that and relaxed again, and kept any form that was over 0.04 eV lower with no O–O or metal–metal bond. A wider search can still find lower ones. A sputtered or ALD film isn't made so, and its structure may differ.", "known_errors": "An initial-state shift can have the wrong sign beside a defect: in our first 450 or so defects, r²SCAN's hole added 0.4 to 1.0 eV at a hydroxyl, and took 0.3 to 1.0 eV from a metal with trapped electrons, 0.2 ± 0.1 from a hydride's metal and 0.1 ± 0.2 from an O beside a vacancy. Beside a charged defect that was alone, with no free carriers, the shifts would be roughly 0.2 eV higher for each positive charge and lower for each negative one, which can be 100% of them, and that isn't added. The few drawn atoms leave the zero of the shifts with a hole unsure by about 0.04 eV, or 8% of a shift of 0.5 eV. In five defects' cells, a cutoff of 600 eV or four k-points moved r²SCAN's shifts by at most 0.01 eV, or 2% of their mean size. Between gases, such shifts were within about 5% of those of PySCF with all electrons, though each metal had only two or three gases. No larger cell was tried, and no second code has repeated a film.", "lab_check": "Against hydroxyls' measured O 1s shifts in eight crystalline hydroxides and oxyhydroxides, r²SCAN's were 14% (0.16 eV) off on average, mostly too small, which passes our bar of 25%. LAK's and HSE06's were 12% off. In amorphous InGaZnO₄, ZnGa₂O₄ and ZnAl₂O₄, seven separations of O 1s from a metal's line, less the same in that metal's own oxide, were 92% (0.23 eV) off in r²SCAN, which misses that bar, though the sources themselves scatter by 0.1 to 0.3 eV. The shifts of metal–metal bonds in GaSe and InSe had the right sign and were 33% too small, but are too few for a test. No shift at a vacancy or a hydride was checked.", "series": "XPS shifts: added H atoms in amorphous InGaZnO₄ of low density (5.53 g/cm³)", "cell": {"name": "cell 3, site 84", "atoms_with_no_defect": "In24 Ga24 Zn24 O96", "side_Å": 13.13, "film's_density_g/cm³": 5.53}, "charge": "+1", "hydrogen_is": "a hydroxyl", "atoms_within_4_Å_of_the_defect_or_described_below,_by_their_numbers_in_this_cell,_xyz_in_Å": "H 168: 0.00 0.00 0.00; O 107: -0.85 -0.59 0.01; O 99: 1.18 0.95 -0.12; Ga 36: -2.09 0.67 0.58; Ga 37: -0.17 -2.24 -0.65; Zn 71: 1.76 0.05 -1.78; O 127: 0.70 -1.63 -2.11; In 2: 0.20 2.77 -0.65; O 79: -1.43 0.94 2.32; O 158: -1.80 2.31 -0.13; O 84: 0.93 -0.71 2.72; In 15: 2.28 0.88 1.73; O 145: 0.85 -3.04 0.68; O 142: -0.41 2.13 -2.53; Ga 38: -0.84 -0.60 3.21; O 126: 3.40 -0.91 1.34; O 125: -3.79 0.07 0.71; O 143: -1.40 -3.63 -0.56; In 1: 2.27 -2.49 2.07; O 167: 3.60 -0.54 -1.54; O 72: 1.35 2.55 2.75", "about_this_form": ["The film doesn't go back once this defect is undone, so its changes include a lasting rearrangement."], "atoms": [{"line": "O 1s of atom 107", "is": "a hydroxyl's O", "neighbours_(and_how_many_O_each_metal_has)": "Ga at 1.86 Å (4 O), Ga at 1.90 Å (4 O); H at 1.033 Å", "from_the_defect_Å": 1.03, "in_the_perfect_film": "Ga at 1.85 Å (4 O), Ga at 1.88 Å (4 O), Ga at 1.93 Å (4 O)", "moved_from_there_Å": 0.66, "initial-state_shift_in_r²SCAN_eV": 0.61, "of_which_the_change_from_the_perfect_film_eV": 0.46, "shift_with_the_hole_eV": {"r²SCAN": 1.35, "LAK": 1.46, "HSE06": 1.37}}, {"line": "In 3d of atom 2", "is": "the most changed metal within 4 Å", "neighbours": "O at 2.02, 2.07, 2.12, 2.13 and 2.64 Å; nearest metal Zn at 3.03 Å", "from_the_defect_Å": 2.85, "in_the_perfect_film": "O at 2.07, 2.07, 2.16, 2.17 and 2.22 Å; nearest metal Zn at 2.96 Å", "moved_from_there_Å": 0.1, "initial-state_shift_in_r²SCAN_eV": 0.07, "of_which_the_change_from_the_perfect_film_eV": 0.34, "shift_with_the_hole_eV": {"r²SCAN": 0.05, "LAK": 0.03, "HSE06": 0.04}}], "other_atoms_within_4_Å": {"columns": "the atom (and its neighbours), its distance from the defect in Å, its initial-state shift in r²SCAN, and the change in that from the perfect film, in eV", "rows": ["O 99 (In2Zn) 1.51 -0.06 0.31", "Ga 36 (4 O) 2.27 0.17 0.07", "Ga 37 (4 O) 2.34 -0.12 0.21", "Zn 71 (4 O) 2.50 -0.28 0.13", "O 127 (GaZn2) 2.76 -0.41 -0.09", "O 79 (InGa2) 2.88 0.12 0.34", "O 158 (In3Ga) 2.93 0.18 0.20", "O 84 (In3Ga) 2.96 0.05 -0.19", "In 15 (6 O) 3.00 0.07 0.04", "O 145 (InGaZn) 3.23 -0.37 -0.11", "O 142 (In3) 3.33 -0.38 0.19", "Ga 38 (4 O) 3.38 0.51 0.23", "O 126 (In2Ga) 3.76 -0.10 -0.05", "O 125 (InGa2) 3.86 0.20 0.09", "O 143 (Ga2Zn) 3.93 0.06 0.06", "In 1 (5 O) 3.95 -0.18 -0.04", "O 167 (GaZn2) 3.95 -0.21 -0.07", "O 72 (In3Ga) 3.99 0.04 0.08"]}, "initial-state_shifts_in_r²SCAN_of_the_cell's_95_O_other_than_a_hydroxyl's": {"mean_change_from_the_perfect_film_of_the_12_within_4_Å_eV": 0.06, "greatest_eV": {"here": 0.69, "at_the_same_sites_in_the_perfect_film": 0.8}, "number_over_+0.8_eV": {"here": 0, "at_the_same_sites_in_the_perfect_film": 1}}, "rough_addition_to_the_shifts_beside_the_defect_if_it_were_alone,_with_no_background_or_free_carriers,_as_a_point_charge_in_the_film's_calculated_static_permittivity_eV": 0.23, "mean_seconds_for_one_hole_on_16_vCPUs,_with_the_last_two_starting_from_r²SCAN's_orbitals": {"the start in PBEsol": 350, "r²SCAN": 490, "LAK": 568, "HSE06": 3501}, "run_times": ["r²SCAN ground state, with core levels and field gradients, in VASP, 2 runs (168 to 169 atoms): 717 to 896 s each on 16 vCPUs (AMD EPYC).", "single points with a core hole in r²SCAN, then LAK, then HSE06, in VASP, 2 runs (169 atoms): 4,630 to 5,191 s each on 16 vCPUs (AMD EPYC).", "LAK ground state, with core levels and field gradients, in VASP (169 atoms): 812 s on 16 vCPUs (AMD EPYC).", "HSE06 ground state, with core levels and field gradients, in VASP (169 atoms): 3,693 s on 16 vCPUs (AMD EPYC)."]}